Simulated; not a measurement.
{"material": "Au(111) on PdCoO₂(01−12) (delafossite structure)", "family": "metal films on metallic oxides", "design": {"metal": "Au(111)", "substrate": "PdCoO2(01-12)"}, "interface": "Au(111) on PdCoO₂(01−12) (delafossite structure)", "metal_structure": "fcc", "model": "A clean film on a clean face, at 0 K. It is strained to a common cell with at least six of its atoms to a layer, and never to a smaller one or a multiple of that, even where the two lattices match, so it usually meets the face at many different sites. The work of adhesion is the work to part them, or twice the metal's surface energy if that is less. The contact angle follows from it by the Young–Dupré equation.", "method": "r²SCAN+rVV10 with PAW at 450 eV, in the DFT code. The learned potential PET-MAD searched for the face's reconstruction and the film's placing, and DFT relaxed the lowest that it found, with the ceramic's lower half held and the film's outer layers rigid. There is no dipole correction. Each material's crystal and surface energy, and an insulator's band edges, were calculated once beforehand, and aren't among this design's timed runs.", "check_against_measurements": {"summary": "No measurement of wetting was found for these crystals, so the values are unchecked. On insulating oxides and halides, the same method's changes were 0.73 J/m² off, against 0.84 for predicting none.", "properties": {}}, "known_limit": "There is no Hubbard U, and no spin unless the metal is a magnet, so the oxide's metal ions at the cut face may be poorly described.", "work_of_adhesion_J_per_m2": 1.44, "work_to_part_J_per_m2": 1.44, "work_to_part_before_sides_relax_J_per_m2": 1.59, "work_to_part_by_PET_MAD_J_per_m2": 0.83, "contact_angle_degrees": 80, "metal_surface_energy_J_per_m2": 1.22, "ceramic_surface_energy_mean_of_both_faces_J_per_m2": 1.72, "first_layer_above_highest_ceramic_atom_angstrom": 2.1, "first_layer_to_nearest_ceramic_atom": {"Au–O": {"least_angstrom": 2.29, "mean_angstrom": 2.78}, "Au–Co": {"least_angstrom": 2.66, "mean_angstrom": 3.23}, "Au–Pd": {"least_angstrom": 2.75, "mean_angstrom": 3.24}}, "in_the_top_angstrom_of_a_cell_of_the_bare_face": "2 O, 1 Co and 1 Pd", "area_angstrom2": 86.2, "film_principal_strains": [0.0565, -0.0662], "angle_as_laid_between_film_shortest_in_plane_bond_and_face_shortest_repeat_degrees": 33.2, "k_mesh": [4, 2, 1], "crystals": ["PdCoO₂ is indexed in R-3m, with a = 2.814 Å, c = 17.721 Å, as DFT relaxed it. It started from the Materials Project's entry mp-18919, which PET-MAD relaxed first."], "structure_relaxed_by_PET_MAD": {"cell_angstrom": [[0.0, 6.126, 0.0], [-14.068, 0.0, 0.0], [0.0, 0.0, 28.452]], "elements": ["O", "O", "O", "O", "O", "Co", "Co", "Co", "Co", "Co", "Pd", "Pd", "Pd", "Pd", "Pd", "O", "O", "O", "O", "O", "O", "O", "O", "O", "O", "Co", "Co", "Co", "Co", "Co", "Pd", "Pd", "Pd", "Pd", "Pd", "O", "O", "O", "O", "O", "O", "O", "O", "O", "O", "Co", "Co", "Co", "Co", "Co", "Pd", "Pd", "Pd", "Pd", "Pd", "O", "O", "O", "O", "O", "O", "O", "O", "O", "O", "Co", "Co", "Co", "Co", "Co", "Pd", "Pd", "Pd", "Pd", "Pd", "O", "O", "O", "O", "O", "Au", "Au", "Au", "Au", "Au", "Au", "Au", "Au", "Au", "Au", "Au", "Au", "Au", "Au", "Au", "Au", "Au", "Au", "Au", "Au", "Au", "Au", "Au", "Au", "Au", "Au", "Au", "Au", "Au", "Au", "Au", "Au", "Au", "Au", "Au", "Au", "Au", "Au", "Au", "Au", "Au", "Au", "Au", "Au", "Au", "Au", "Au", "Au"], "positions_angstrom": [[-11.255, 3.186, 5.5], [-8.441, 3.186, 5.5], [-5.628, 3.186, 5.5], [-2.814, 3.186, 5.5], [-0.0, 3.186, 5.5], [-9.848, 4.24, 6.032], [-7.035, 4.24, 6.032], [-4.221, 4.24, 6.032], [-1.407, 4.24, 6.032], [-12.662, 4.24, 6.032], [-11.256, 1.305, 6.061], [-8.442, 1.305, 6.061], [-5.628, 1.305, 6.061], [-2.814, 1.305, 6.061], [-0.001, 1.305, 6.061], [-11.255, 5.458, 6.496], [-8.441, 5.458, 6.496], [-5.628, 5.458, 6.496], [-2.814, 5.458, 6.496], [-0.0, 5.458, 6.496], [-9.848, 3.857, 7.834], [-7.034, 3.857, 7.834], [-4.221, 3.857, 7.834], [-1.407, 3.857, 7.834], [-12.662, 3.857, 7.834], [-11.255, 5.002, 8.335], [-8.441, 5.002, 8.335], [-5.628, 5.002, 8.335], [-2.814, 5.002, 8.335], [-0.0, 5.002, 8.335], [-9.848, 1.936, 8.358], [-7.035, 1.936, 8.358], [-4.221, 1.936, 8.358], [-1.407, 1.936, 8.358], [-12.662, 1.936, 8.358], [-9.848, 0.016, 8.875], [-7.034, 0.016, 8.875], [-4.221, 0.016, 8.875], [-1.407, 0.016, 8.875], [-12.662, 0.016, 8.875], [-11.254, 4.522, 10.175], [-8.441, 4.528, 10.175], [-5.627, 4.528, 10.176], [-2.814, 4.527, 10.175], [-0.001, 4.521, 10.175], [-9.846, 5.659, 10.716], [-7.039, 5.665, 10.712], [-4.218, 5.665, 10.712], [-1.411, 5.659, 10.717], [-12.663, 5.657, 10.714], [-11.251, 2.597, 10.706], [-8.444, 2.601, 10.702], [-5.627, 2.603, 10.702], [-2.81, 2.601, 10.702], [-0.003, 2.596, 10.705], [-11.251, 0.668, 11.241], [-8.448, 0.679, 11.233], [-5.628, 0.675, 11.235], [-2.808, 0.679, 11.233], [-0.006, 0.668, 11.242], [-9.834, 5.196, 12.562], [-7.049, 5.201, 12.547], [-4.209, 5.199, 12.546], [-1.422, 5.195, 12.562], [-12.663, 5.183, 12.551], [-11.26, 0.226, 13.068], [-8.434, 0.243, 13.097], [-5.628, 0.227, 13.062], [-2.824, 0.242, 13.095], [0.002, 0.224, 13.071], [-9.841, 3.266, 13.071], [-7.032, 3.259, 13.043], [-4.224, 3.26, 13.045], [-1.413, 3.264, 13.068], [-12.662, 3.24, 13.036], [-9.867, 1.341, 13.585], [-7.019, 1.346, 13.541], [-4.237, 1.346, 13.539], [-1.394, 1.339, 13.588], [-12.663, 1.329, 13.531], [-5.639, 4.496, 15.31], [-5.645, 7.463, 15.866], [-8.013, 5.886, 15.701], [-10.368, 4.438, 15.554], [-7.971, 9.136, 15.723], [-10.289, 7.507, 15.864], [-12.674, 5.954, 15.707], [-14.98, 4.43, 15.558], [-12.672, 9.079, 15.788], [-15.056, 7.5, 15.862], [-3.265, 5.88, 15.698], [-3.312, 9.13, 15.731], [-4.02, 4.45, 18.15], [-3.996, 7.51, 18.155], [-6.348, 5.935, 18.145], [-8.704, 4.438, 18.167], [-6.339, 9.073, 18.12], [-8.658, 7.511, 18.173], [-11.031, 5.962, 18.135], [-13.388, 4.457, 18.155], [-11.035, 9.04, 18.167], [-13.392, 7.508, 18.16], [-15.732, 5.952, 18.166], [-15.736, 9.068, 18.155], [-2.402, 4.446, 20.585], [-2.402, 7.509, 20.585], [-4.747, 5.978, 20.585], [-7.091, 4.446, 20.585], [-4.747, 9.041, 20.585], [-7.091, 7.509, 20.585], [-9.436, 5.978, 20.585], [-11.781, 4.446, 20.585], [-9.436, 9.041, 20.585], [-11.781, 7.509, 20.585], [-14.126, 5.978, 20.585], [-14.126, 9.041, 20.585], [-5.528, 4.446, 22.952], [-5.528, 7.509, 22.952], [-7.873, 5.978, 22.952], [-10.218, 4.446, 22.952], [-7.873, 9.041, 22.952], [-10.218, 7.509, 22.952], [-12.562, 5.978, 22.952], [-14.907, 4.446, 22.952], [-12.562, 9.041, 22.952], [-14.907, 7.509, 22.952], [-3.183, 5.978, 22.952], [-3.183, 9.041, 22.952]]}, "structure_relaxed_by_DFT": {"cell_angstrom": [[0.0, 6.126, 0.0], [-14.068, 0.0, 0.0], [0.0, 0.0, 28.452]], "elements": ["O", "O", "O", "O", "O", "Co", "Co", "Co", "Co", "Co", "Pd", "Pd", "Pd", "Pd", "Pd", "O", "O", "O", "O", "O", "O", "O", "O", "O", "O", "Co", "Co", "Co", "Co", "Co", "Pd", "Pd", "Pd", "Pd", "Pd", "O", "O", "O", "O", "O", "O", "O", "O", "O", "O", "Co", "Co", "Co", "Co", "Co", "Pd", "Pd", "Pd", "Pd", "Pd", "O", "O", "O", "O", "O", "O", "O", "O", "O", "O", "Co", "Co", "Co", "Co", "Co", "Pd", "Pd", "Pd", "Pd", "Pd", "O", "O", "O", "O", "O", "Au", "Au", "Au", "Au", "Au", "Au", "Au", "Au", "Au", "Au", "Au", "Au", "Au", "Au", "Au", "Au", "Au", "Au", "Au", "Au", "Au", "Au", "Au", "Au", "Au", "Au", "Au", "Au", "Au", "Au", "Au", "Au", "Au", "Au", "Au", "Au", "Au", "Au", "Au", "Au", "Au", "Au", "Au", "Au", "Au", "Au", "Au", "Au"], "positions_angstrom": [[-11.255, 3.186, 5.5], [-8.441, 3.186, 5.5], [-5.628, 3.186, 5.5], [-2.814, 3.186, 5.5], [-0.0, 3.186, 5.5], [-9.848, 4.24, 6.032], [-7.035, 4.24, 6.032], [-4.221, 4.24, 6.032], [-1.407, 4.24, 6.032], [-12.662, 4.24, 6.032], [-11.256, 1.305, 6.061], [-8.442, 1.305, 6.061], [-5.628, 1.305, 6.061], [-2.814, 1.305, 6.061], [-0.001, 1.305, 6.061], [-11.255, 5.458, 6.496], [-8.441, 5.458, 6.496], [-5.628, 5.458, 6.496], [-2.814, 5.458, 6.496], [-0.0, 5.458, 6.496], [-9.848, 3.857, 7.834], [-7.034, 3.857, 7.834], [-4.221, 3.857, 7.834], [-1.407, 3.857, 7.834], [-12.662, 3.857, 7.834], [-11.255, 5.002, 8.335], [-8.441, 5.002, 8.335], [-5.628, 5.002, 8.335], [-2.814, 5.002, 8.335], [-0.0, 5.002, 8.335], [-9.848, 1.936, 8.358], [-7.035, 1.936, 8.358], [-4.221, 1.936, 8.358], [-1.407, 1.936, 8.358], [-12.662, 1.936, 8.358], [-9.848, 0.016, 8.875], [-7.034, 0.016, 8.875], [-4.221, 0.016, 8.875], [-1.407, 0.016, 8.875], [-12.662, 0.016, 8.875], [-11.253, 4.514, 10.173], [-8.441, 4.519, 10.173], [-5.628, 4.52, 10.174], [-2.815, 4.517, 10.172], [-0.002, 4.513, 10.172], [-9.845, 5.654, 10.71], [-7.039, 5.66, 10.706], [-4.218, 5.658, 10.706], [-1.411, 5.653, 10.71], [-12.663, 5.65, 10.706], [-11.251, 2.59, 10.702], [-8.444, 2.593, 10.701], [-5.628, 2.596, 10.7], [-2.813, 2.592, 10.701], [-0.005, 2.589, 10.701], [-11.253, 0.663, 11.23], [-8.446, 0.674, 11.228], [-5.628, 0.67, 11.224], [-2.81, 0.671, 11.228], [-0.004, 0.662, 11.23], [-9.836, 5.181, 12.541], [-7.048, 5.184, 12.528], [-4.211, 5.181, 12.527], [-1.419, 5.178, 12.542], [-12.664, 5.166, 12.528], [-11.262, 0.209, 13.044], [-8.433, 0.224, 13.078], [-5.628, 0.212, 13.037], [-2.826, 0.221, 13.073], [0.004, 0.208, 13.047], [-9.846, 3.246, 13.037], [-7.035, 3.236, 13.01], [-4.224, 3.233, 13.009], [-1.412, 3.243, 13.034], [-12.665, 3.216, 12.994], [-9.87, 1.324, 13.547], [-7.014, 1.328, 13.524], [-4.238, 1.325, 13.52], [-1.393, 1.322, 13.549], [-12.664, 1.31, 13.509], [-5.676, 4.504, 15.264], [-5.705, 7.478, 15.815], [-8.053, 5.902, 15.673], [-10.41, 4.463, 15.496], [-8.024, 9.162, 15.662], [-10.337, 7.52, 15.802], [-12.725, 5.966, 15.663], [-15.032, 4.444, 15.515], [-12.716, 9.115, 15.737], [-15.094, 7.514, 15.804], [-3.311, 5.905, 15.668], [-3.355, 9.143, 15.676], [-4.043, 4.45, 18.072], [-4.008, 7.512, 18.051], [-6.366, 5.926, 18.064], [-8.734, 4.437, 18.087], [-6.357, 9.084, 18.034], [-8.664, 7.517, 18.067], [-11.048, 5.962, 18.049], [-13.411, 4.458, 18.082], [-11.052, 9.043, 18.075], [-13.402, 7.512, 18.065], [-15.75, 5.948, 18.077], [-15.756, 9.072, 18.061], [-2.372, 4.442, 20.438], [-2.372, 7.505, 20.438], [-4.717, 5.973, 20.438], [-7.061, 4.442, 20.438], [-4.717, 9.036, 20.438], [-7.061, 7.505, 20.438], [-9.406, 5.973, 20.438], [-11.751, 4.442, 20.438], [-9.406, 9.036, 20.438], [-11.751, 7.505, 20.438], [-14.096, 5.973, 20.438], [-14.096, 9.036, 20.438], [-5.498, 4.442, 22.805], [-5.498, 7.505, 22.805], [-7.843, 5.973, 22.805], [-10.188, 4.442, 22.805], [-7.843, 9.036, 22.805], [-10.188, 7.505, 22.805], [-12.532, 5.973, 22.805], [-14.877, 4.442, 22.805], [-12.532, 9.036, 22.805], [-14.877, 7.505, 22.805], [-3.154, 5.973, 22.805], [-3.154, 9.036, 22.805]]}, "run_times": ["search of a film's placings with PET-MAD (128 atoms): 46 s on 16 vCPUs (AMD EPYC).", "r²SCAN+rVV10 relaxation of a slab, 5 runs (48 to 128 atoms): 44 to 341 s each on 16 vCPUs (AMD EPYC)."]}